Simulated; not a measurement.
{"formula": "Co7Pd", "space_group": "Fm-3m", "property": "optical response and colour of a metal", "method": {"name": "r²SCAN", "program": "dft", "known_error": "In our tests on 21 metals, its reflectance near 633 nm missed the measured one by 4 percentage points in the median, but by 19 to 28 in copper, TiN and AuAl₂, and in an earlier test by 38 in VN."}, "notes": ["The spectrum is that of independent particles, without local fields or spin–orbit coupling. The free electrons' damping isn't calculated, but taken as 0.1 eV. The transitions between bands are smeared by 0.1 eV, and their lifetimes, which would smooth peaks and dips, are left out.", "A reflectance is a flat surface's at normal incidence, and the colour is that of its mirror reflection in daylight. They and ε are means over polarisations. The film is free-standing and has that mean ε, and the sunlight is AM1.5G. The sphere is far smaller than the wavelength, and a value for a range is a mean over photon energy. The dip is the lowest clear local minimum from 390 to 750 nm, and its place is only rough.", "These are the figures of the magnetic order that is given, and can change much with that order. The plasma energy and colour can be far off if the moments are false.", "The lowest plasmon is taken as the first energy at which ε₁ rises through zero with an ε₂ under 2, or under 5 if that zero is sharp. The strongest peak of energy loss can lie far higher. Over 8 eV ε₁ often grazes zero, so the plasmon can be many eV wide, and another zero could have counted. Its energy hasn't been tested against measurement.", "The remaining notes are on the crystal's structure and ground state.", "r²SCAN puts the magnetic metals Cr, Fe and Co too low in energy beside many of their compounds, so one that has been made can seem unstable, most of all where that element is among its competing phases.", "r²SCAN can give a metal moments that are too large, or that the real one lacks, and can choose the wrong order."], "structure": {"cell": {"a": 7.157}, "sites": [["Pd", "4a", 0, 0, 0], ["Co", "4b", 0.5, 0.5, 0.5], ["Co", "24d", 0, 0.25, 0.25]], "relaxed_in": "r²SCAN", "starting_structure": "a guess, made by putting other elements into a known structure and scaling its cell"}, "values": {"unscreened_plasma_energy_of_free_electrons_eV": 6.62, "lowest_plasmon_eV": 10.84, "interband_onset_eV": null, "reflectance_percent": {"450 nm": 63, "550 nm": 59, "633 nm": 62, "650 nm": 63}, "permittivity_at_633_nm": {"ε1": -7.7, "ε2": 18}, "dip_in_reflectance": {"wavelength_nm": 520, "reflectance_percent": 59}, "interband_ε2": {"0.5 eV": 95, "0.75 eV": 60, "1 eV": 35, "1.25 eV": 27, "1.5 eV": 18, "2 eV": 18, "3 eV": 16, "5 eV": 5.3}, "plasmonic_quality_−ε1/ε2_at_633_nm": 0.43, "colour_CIELAB": {"L*": 82, "a*": 2, "b*": -2, "C*": 3}, "sunlight_absorbed_by_an_opaque_piece_percent": 28, "daylight_through_a_10_nm_film_percent": 22, "absorption_of_a_small_sphere_in_water_um2_per_um3": {"400 to 700 nm": 14, "700 to 1350 nm": 3.6}, "mean_interband_ε2_from_800_to_2500_nm": 43}, "ground_state": {"method": "r²SCAN", "program": "dft", "energy_above_hull_meV_per_atom": 62, "magnetic_order": "ferromagnetic"}, "notes_on_the_results": {"notes": ["With the transitions between bands, the lowest plasmon lies at 10.84 eV, where the mean ε₁ rises through zero and ε₂, with the free electrons' part, is 1.9.", "The mean ε₂ of the transitions between bands is already over 1 at 0.3 eV, the lowest energy that is looked at, so no onset is given. A clear window, in which it stays under 1 just above the plasmon, is looked for only where the plasmon lies under 5 eV.", "The absorption of a small sphere of it in water has no strong, clear peak between 0.5 and 5 eV, but rises to 100 μm² per μm³ by 5 eV. The sphere's plasmon needs ε₁ near −3.5 and a small ε₂."]}, "run_times": {"this_property": ["r²SCAN single point with independent-particle optics (8 atoms, 1,024 k-points, 71 empty bands, spin-polarised): 14 min on 4 vCPUs (AMD EPYC)."]}}